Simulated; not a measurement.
{"material": "amorphous Zr₀.₇Mg₀.₃O₁.₇ on GaN", "family": "amorphous insulators on GaN and silicon carbide", "design": {"channel": "GaN", "host": "Zr", "guest": "Mg", "share": 0.3, "nitrogen": 0}, "what": "one periodic stack of amorphous Zr₀.₇Mg₀.₃O₁.₇ and GaN(0001), with two interfaces", "formula": "Ga120Mg12Zr28H18N120O77", "method": "Quenched from the melt with the learned potential PET-MAD, and partly relaxed in r²SCAN with the channel's inner planes held. The barriers use this stack's line-up, HSE06 edges for the channel, and dielectric-dependent PBE0 edges for the vibrating glass. The channel is two mirrored halves, whose backs are capped with hydrogen and face each other across a gap.", "check_against_measurements": {"summary": "Barriers for holes were compared with 18 photoemission values from three groups, mostly of simple oxides on GaN. A change of insulator within one group's values was 0.63 eV off, against 1.03 eV for predicting no change, but among the metal oxides alone it was hardly better than predicting no change. Barriers for electrons failed the same check (1.6 eV off, no better than no change), and oxynitrides, the interface's own dipole and the other properties are unchecked.", "properties": {"barrier for holes": {"bar": "missed, with an error in a change of 0.63 eV, where 0.5 was allowed and predicting no change gives 1.03", "least_change_taken_as_resolved": "0.65 eV"}}, "failed": {"barrier for electrons": "an error in a change of 1.63 eV, against a bar of 0.50 and 1.60 for predicting no change"}}, "caveats": ["The hybrid's gaps of these glasses can miss those of real films by about 2 eV either way. Silica's is 9.9 eV against a measured 8.9 (Afanas'ev and Stesmans, 2000), and MgO's barriers on GaN are 2.3 eV for holes and 0.1 for electrons, against a measured 1.2 and 2.8 (Supardan and colleagues, 2019)."], "caution": "Some of these results are doubtful; see the notes after them.", "against_photoemission": "This very pair wasn't compared. In the check's ZrO₂ on GaN, the insulator's conduction edge over the channel's valence edge is 0.32 eV below one group's measured value, and the barrier for holes is 0.75 eV above one group's measured value. This design may miss by another amount.", "quench_ps": 13.8, "barriers_ev": {"electrons": 1.396, "holes": 1.168}, "r2scan_gap_at_one_k_point_ev": 2.176, "largest_force_left_ev_angstrom": 0.085, "structure_from_learned_potential": {"lattice_angstrom": [[9.567, 5.524, 0.0], [-9.567, 5.524, 0.0], [0.0, 0.0, 44.361]], "sites_fractional": [["Ga", 0.9956, 0.4965, 0.6318], ["Ga", 0.1646, 0.8342, 0.6307], ["Ga", 0.9971, 0.998, 0.6309], ["Ga", 0.1621, 0.3301, 0.6311], ["Ga", 0.3255, 0.6617, 0.6335], ["Ga", 0.3316, 0.1675, 0.6343], ["Ga", 0.4971, 0.4995, 0.6323], ["Ga", 0.6615, 0.8281, 0.6332], ["Ga", 0.4994, 0.9971, 0.6334], ["Ga", 0.6636, 0.3323, 0.633], ["Ga", 0.8303, 0.6644, 0.6337], ["Ga", 0.8305, 0.1645, 0.6323], ["N", 0.1618, 0.6648, 0.6176], ["N", 0.3347, 0.0016, 0.6188], ["N", 0.164, 0.1643, 0.6174], ["N", 0.3297, 0.4984, 0.6181], ["N", 0.4956, 0.8283, 0.6187], ["N", 0.4974, 0.3326, 0.6185], ["N", 0.6642, 0.6653, 0.6181], ["N", 0.8276, 0.9966, 0.6186], ["N", 0.665, 0.1649, 0.6182], ["N", 0.8302, 0.4984, 0.6185], ["N", 0.9953, 0.8301, 0.6176], ["N", 0.995, 0.3298, 0.6176], ["Ga", 0.1664, 0.6663, 0.5739], ["Ga", 0.3343, 0.001, 0.5744], ["Ga", 0.1669, 0.1664, 0.5738], ["Ga", 0.3333, 0.5004, 0.5741], ["Ga", 0.4994, 0.8326, 0.5745], ["Ga", 0.4996, 0.333, 0.5744], ["Ga", 0.6666, 0.6666, 0.5742], ["Ga", 0.8322, 0.9995, 0.5741], ["Ga", 0.6665, 0.1665, 0.5743], ["Ga", 0.8328, 0.4999, 0.5744], ["Ga", 0.9989, 0.8323, 0.5738], ["Ga", 0.9992, 0.3328, 0.5737], ["N", 0.0, 0.5, 0.5595], ["N", 0.1667, 0.8333, 0.5595], ["N", 0.0, 0.0, 0.5595], ["N", 0.1667, 0.3333, 0.5595], ["N", 0.3333, 0.6667, 0.5595], ["N", 0.3333, 0.1667, 0.5595], ["N", 0.5, 0.5, 0.5595], ["N", 0.6667, 0.8333, 0.5595], ["N", 0.5, 0.0, 0.5595], ["N", 0.6667, 0.3333, 0.5595], ["N", 0.8333, 0.6667, 0.5595], ["N", 0.8333, 0.1667, 0.5595], ["Ga", 0.0, 0.5, 0.5154], ["Ga", 0.1667, 0.8333, 0.5154], ["Ga", 0.0, 0.0, 0.5154], ["Ga", 0.1667, 0.3333, 0.5154], ["Ga", 0.3333, 0.6667, 0.5154], ["Ga", 0.3333, 0.1667, 0.5154], ["Ga", 0.5, 0.5, 0.5154], ["Ga", 0.6667, 0.8333, 0.5154], ["Ga", 0.5, 0.0, 0.5154], ["Ga", 0.6667, 0.3333, 0.5154], ["Ga", 0.8333, 0.6667, 0.5154], ["Ga", 0.8333, 0.1667, 0.5154], ["N", 0.1667, 0.6667, 0.501], ["N", 0.3333, 1.0, 0.501], ["N", 0.1667, 0.1667, 0.501], ["N", 0.3333, 0.5, 0.501], ["N", 0.5, 0.8333, 0.501], ["N", 0.5, 0.3333, 0.501], ["N", 0.6667, 0.6667, 0.501], ["N", 0.8333, 1.0, 0.501], ["N", 0.6667, 0.1667, 0.501], ["N", 0.8333, 0.5, 0.501], ["N", 0.0, 0.8333, 0.501], ["N", 1.0, 0.3333, 0.501], ["Ga", 0.1667, 0.6667, 0.4568], ["Ga", 0.3333, 1.0, 0.4568], ["Ga", 0.1667, 0.1667, 0.4568], ["Ga", 0.3333, 0.5, 0.4568], ["Ga", 0.5, 0.8333, 0.4568], ["Ga", 0.5, 0.3333, 0.4568], ["Ga", 0.6667, 0.6667, 0.4568], ["Ga", 0.8333, 1.0, 0.4568], ["Ga", 0.6667, 0.1667, 0.4568], ["Ga", 0.8333, 0.5, 0.4568], ["Ga", 0.0, 0.8333, 0.4568], ["Ga", 1.0, 0.3333, 0.4568], ["N", 0.0, 0.5, 0.4424], ["N", 0.1667, 0.8333, 0.4424], ["N", 0.0, 0.0, 0.4424], ["N", 0.1667, 0.3333, 0.4424], ["N", 0.3333, 0.6667, 0.4424], ["N", 0.3333, 0.1667, 0.4424], ["N", 0.5, 0.5, 0.4424], ["N", 0.6667, 0.8333, 0.4424], ["N", 0.5, 0.0, 0.4424], ["N", 0.6667, 0.3333, 0.4424], ["N", 0.8333, 0.6667, 0.4424], ["N", 0.8333, 0.1667, 0.4424], ["Ga", 0.0, 0.5, 0.3983], ["Ga", 0.1667, 0.8333, 0.3983], ["Ga", 0.0, 0.0, 0.3983], ["Ga", 0.1667, 0.3333, 0.3983], ["Ga", 0.3333, 0.6667, 0.3983], ["Ga", 0.3333, 0.1667, 0.3983], ["Ga", 0.5, 0.5, 0.3983], ["Ga", 0.6667, 0.8333, 0.3983], ["Ga", 0.5, 0.0, 0.3983], ["Ga", 0.6667, 0.3333, 0.3983], ["Ga", 0.8333, 0.6667, 0.3983], ["Ga", 0.8333, 0.1667, 0.3983], ["N", 0.1667, 0.6667, 0.3839], ["N", 0.3333, 1.0, 0.3839], ["N", 0.1667, 0.1667, 0.3839], ["N", 0.3333, 0.5, 0.3839], ["N", 0.5, 0.8333, 0.3839], ["N", 0.5, 0.3333, 0.3839], ["N", 0.6667, 0.6667, 0.3839], ["N", 0.8333, 1.0, 0.3839], ["N", 0.6667, 0.1667, 0.3839], ["N", 0.8333, 0.5, 0.3839], ["N", 0.0, 0.8333, 0.3839], ["N", 1.0, 0.3333, 0.3839], ["H", 0.3333, 1.0, 0.3609], ["H", 0.1667, 0.1667, 0.3609], ["H", 0.3333, 0.5, 0.3609], ["H", 0.5, 0.8333, 0.3609], ["H", 0.6667, 0.6667, 0.3609], ["H", 0.6667, 0.1667, 0.3609], ["H", 0.8333, 0.5, 0.3609], ["H", 0.0, 0.8333, 0.3609], ["H", 1.0, 0.3333, 0.3609], ["Ga", 0.0033, 0.5026, 0.9983], ["Ga", 0.1734, 0.8366, 0.9982], ["Ga", 0.0029, 0.0051, 0.0022], ["Ga", 0.1696, 0.3364, 0.9994], ["Ga", 0.341, 0.674, 0.999], ["Ga", 0.3351, 0.171, 0.0001], ["Ga", 0.498, 0.5028, 0.0015], ["Ga", 0.6687, 0.8361, 0.0006], ["Ga", 0.5021, 0.0047, 0.9993], ["Ga", 0.6667, 0.3344, 0.0015], ["Ga", 0.8352, 0.6684, 0.0083], ["Ga", 0.8316, 0.1657, 0.9987], ["N", 0.1715, 0.671, 0.0136], ["N", 0.3352, 0.0043, 0.0142], ["N", 0.169, 0.1706, 0.0152], ["N", 0.3332, 0.5055, 0.0153], ["N", 0.5042, 0.8388, 0.0144], ["N", 0.5007, 0.3369, 0.0148], ["N", 0.668, 0.6686, 0.0154], ["N", 0.8345, 0.0015, 0.015], ["N", 0.6682, 0.1676, 0.015], ["N", 0.8368, 0.502, 0.0148], ["N", 0.0048, 0.8356, 0.0141], ["N", 0.9989, 0.3328, 0.0132], ["Ga", 0.1677, 0.6673, 0.0577], ["Ga", 0.334, 0.0007, 0.0581], ["Ga", 0.1679, 0.1683, 0.0588], ["Ga", 0.3325, 0.5009, 0.0587], ["Ga", 0.4998, 0.8339, 0.0583], ["Ga", 0.4997, 0.3333, 0.0586], ["Ga", 0.6651, 0.6669, 0.0597], ["Ga", 0.8332, 0.0008, 0.0586], ["Ga", 0.6669, 0.1657, 0.0585], ["Ga", 0.8343, 0.4982, 0.0594], ["Ga", 0.0032, 0.8355, 0.0593], ["Ga", 0.9998, 0.3328, 0.0575], ["N", 0.0, 0.5, 0.073], ["N", 0.1667, 0.8333, 0.073], ["N", 0.0, 0.0, 0.073], ["N", 0.1667, 0.3333, 0.073], ["N", 0.3333, 0.6667, 0.073], ["N", 0.3333, 0.1667, 0.073], ["N", 0.5, 0.5, 0.073], ["N", 0.6667, 0.8333, 0.073], ["N", 0.5, 0.0, 0.073], ["N", 0.6667, 0.3333, 0.073], ["N", 0.8333, 0.6667, 0.073], ["N", 0.8333, 0.1667, 0.073], ["Ga", 0.0, 0.5, 0.1171], ["Ga", 0.1667, 0.8333, 0.1171], ["Ga", 0.0, 0.0, 0.1171], ["Ga", 0.1667, 0.3333, 0.1171], ["Ga", 0.3333, 0.6667, 0.1171], ["Ga", 0.3333, 0.1667, 0.1171], ["Ga", 0.5, 0.5, 0.1171], ["Ga", 0.6667, 0.8333, 0.1171], ["Ga", 0.5, 0.0, 0.1171], ["Ga", 0.6667, 0.3333, 0.1171], ["Ga", 0.8333, 0.6667, 0.1171], ["Ga", 0.8333, 0.1667, 0.1171], ["N", 0.1667, 0.6667, 0.1315], ["N", 0.3333, 1.0, 0.1315], ["N", 0.1667, 0.1667, 0.1315], ["N", 0.3333, 0.5, 0.1315], ["N", 0.5, 0.8333, 0.1315], ["N", 0.5, 0.3333, 0.1315], ["N", 0.6667, 0.6667, 0.1315], ["N", 0.8333, 1.0, 0.1315], ["N", 0.6667, 0.1667, 0.1315], ["N", 0.8333, 0.5, 0.1315], ["N", 0.0, 0.8333, 0.1315], ["N", 1.0, 0.3333, 0.1315], ["Ga", 0.1667, 0.6667, 0.1756], ["Ga", 0.3333, 1.0, 0.1756], ["Ga", 0.1667, 0.1667, 0.1756], ["Ga", 0.3333, 0.5, 0.1756], ["Ga", 0.5, 0.8333, 0.1756], ["Ga", 0.5, 0.3333, 0.1756], ["Ga", 0.6667, 0.6667, 0.1756], ["Ga", 0.8333, 1.0, 0.1756], ["Ga", 0.6667, 0.1667, 0.1756], ["Ga", 0.8333, 0.5, 0.1756], ["Ga", 0.0, 0.8333, 0.1756], ["Ga", 1.0, 0.3333, 0.1756], ["N", 0.0, 0.5, 0.1901], ["N", 0.1667, 0.8333, 0.1901], ["N", 0.0, 0.0, 0.1901], ["N", 0.1667, 0.3333, 0.1901], ["N", 0.3333, 0.6667, 0.1901], ["N", 0.3333, 0.1667, 0.1901], ["N", 0.5, 0.5, 0.1901], ["N", 0.6667, 0.8333, 0.1901], ["N", 0.5, 0.0, 0.1901], ["N", 0.6667, 0.3333, 0.1901], ["N", 0.8333, 0.6667, 0.1901], ["N", 0.8333, 0.1667, 0.1901], ["Ga", 0.0, 0.5, 0.2342], ["Ga", 0.1667, 0.8333, 0.2342], ["Ga", 0.0, 0.0, 0.2342], ["Ga", 0.1667, 0.3333, 0.2342], ["Ga", 0.3333, 0.6667, 0.2342], ["Ga", 0.3333, 0.1667, 0.2342], ["Ga", 0.5, 0.5, 0.2342], ["Ga", 0.6667, 0.8333, 0.2342], ["Ga", 0.5, 0.0, 0.2342], ["Ga", 0.6667, 0.3333, 0.2342], ["Ga", 0.8333, 0.6667, 0.2342], ["Ga", 0.8333, 0.1667, 0.2342], ["N", 0.1667, 0.6667, 0.2486], ["N", 0.3333, 1.0, 0.2486], ["N", 0.1667, 0.1667, 0.2486], ["N", 0.3333, 0.5, 0.2486], ["N", 0.5, 0.8333, 0.2486], ["N", 0.5, 0.3333, 0.2486], ["N", 0.6667, 0.6667, 0.2486], ["N", 0.8333, 1.0, 0.2486], ["N", 0.6667, 0.1667, 0.2486], ["N", 0.8333, 0.5, 0.2486], ["N", 0.0, 0.8333, 0.2486], ["N", 1.0, 0.3333, 0.2486], ["H", 0.3333, 1.0, 0.2716], ["H", 0.1667, 0.1667, 0.2716], ["H", 0.3333, 0.5, 0.2716], ["H", 0.5, 0.8333, 0.2716], ["H", 0.6667, 0.6667, 0.2716], ["H", 0.6667, 0.1667, 0.2716], ["H", 0.8333, 0.5, 0.2716], ["H", 0.0, 0.8333, 0.2716], ["H", 1.0, 0.3333, 0.2716], ["Mg", 0.3232, 0.3409, 0.6912], ["Zr", 0.033, 0.6334, 0.8197], ["Zr", 0.9336, 0.036, 0.8147], ["O", 0.4863, 0.861, 0.7785], ["Mg", 0.4083, 0.697, 0.8067], ["O", 0.8306, 0.3026, 0.7297], ["Zr", 0.2303, 0.9822, 0.8245], ["Zr", 0.8639, 0.2828, 0.8659], ["Mg", 0.2926, 0.6002, 0.7379], ["O", 0.0068, 0.2174, 0.8421], ["O", 0.3179, 0.1831, 0.9584], ["O", 0.9869, 0.989, 0.6727], ["O", 0.0877, 0.0258, 0.7894], ["O", 0.0061, 0.4681, 0.7938], ["O", 0.7049, 0.8193, 0.9048], ["O", 0.2126, 0.1929, 0.9052], ["Zr", 0.6596, 0.1691, 0.6989], ["O", 0.2726, 0.318, 0.795], ["O", 0.535, 0.8301, 0.8365], ["O", 0.8025, 0.1273, 0.957], ["O", 0.4063, 0.9866, 0.8412], ["O", 0.5306, 0.9937, 0.6745], ["O", 0.3097, 0.1716, 0.6751], ["O", 0.7552, 0.0034, 0.7911], ["Zr", 0.84, 0.9822, 0.6999], ["O", 0.6026, 0.4876, 0.7361], ["Zr", 0.4041, 0.3669, 0.8315], ["O", 0.8614, 0.6482, 0.8383], ["Zr", 0.94, 0.814, 0.8685], ["O", 0.8639, 0.5919, 0.7816], ["O", 0.5584, 0.6453, 0.7903], ["O", 0.8275, 0.8122, 0.7881], ["O", 0.4878, 0.5193, 0.961], ["Zr", 0.1379, 0.6811, 0.6971], ["Zr", 0.149, 0.1776, 0.755], ["O", 0.8431, 0.3513, 0.9077], ["Zr", 0.5298, 0.6699, 0.9274], ["O", 0.234, 0.6565, 0.8286], ["Zr", 0.5293, 0.2365, 0.7652], ["O", 0.8614, 0.6313, 0.8987], ["O", 0.1944, 0.8657, 0.9568], ["Mg", 0.937, 0.4985, 0.7523], ["O", 0.0755, 0.0109, 0.8466], ["Mg", 0.157, 0.0014, 0.6904], ["O", 0.3092, 0.6726, 0.6745], ["O", 0.7097, 0.0972, 0.8464], ["O", 0.1554, 0.3318, 0.6726], ["Mg", 0.4807, 0.8143, 0.6957], ["O", 0.0027, 0.0036, 0.9607], ["O", 0.8375, 0.1615, 0.6765], ["Mg", 0.3871, 0.931, 0.7526], ["Mg", 0.9706, 0.5588, 0.9193], ["Mg", 0.0507, 0.1292, 0.8781], ["O", 0.2942, 0.9774, 0.9046], ["Zr", 0.3467, 0.3558, 0.9301], ["O", 0.0224, 0.5194, 0.9582], ["Zr", 0.6607, 0.8316, 0.7624], ["O", 0.5094, 0.1126, 0.7307], ["O", 0.6611, 0.8194, 0.6768], ["O", 0.8032, 0.6483, 0.6747], ["O", 0.4987, 0.0098, 0.9577], ["O", 0.0115, 0.2208, 0.7828], ["Mg", 0.4487, 0.107, 0.8772], ["O", 0.0072, 0.6915, 0.7305], ["Zr", 0.989, 0.8192, 0.7599], ["Zr", 0.6545, 0.6256, 0.7011], ["O", 0.2944, 0.4931, 0.9089], ["O", 0.9893, 0.9428, 0.906], ["Zr", 0.1725, 0.0179, 0.932], ["O", 0.1142, 0.8074, 0.852], ["Zr", 0.4311, 0.4664, 0.7601], ["O", 0.3128, 0.7818, 0.7246], ["O", 0.0428, 0.4706, 0.8581], ["O", 0.8008, 0.8168, 0.7298], ["Zr", 0.6724, 0.1977, 0.9316], ["O", 0.6741, 0.3255, 0.9613], ["O", 0.6777, 0.8232, 0.9593], ["O", 0.0968, 0.5098, 0.728], ["O", 0.3935, 0.0577, 0.7871], ["O", 0.5952, 0.5128, 0.8468], ["O", 0.503, 0.6701, 0.7318], ["O", 0.8154, 0.8924, 0.8497], ["O", 0.6579, 0.3087, 0.6739], ["Zr", 0.5628, 0.0178, 0.8116], ["O", 0.0078, 0.4917, 0.6737], ["Zr", 0.3659, 0.864, 0.9262], ["O", 0.1257, 0.8082, 0.7921], ["Zr", 0.0211, 0.34, 0.7017], ["O", 0.1556, 0.8405, 0.6725], ["O", 0.8622, 0.1061, 0.8961], ["Zr", 0.7161, 0.6039, 0.8058], ["O", 0.7465, 0.3625, 0.8526], ["O", 0.9853, 0.1553, 0.7254], ["O", 0.1957, 0.3595, 0.9588], ["O", 0.3596, 0.2474, 0.7491], ["O", 0.6897, 0.9883, 0.7297], ["Mg", 0.1883, 0.5236, 0.9414], ["Zr", 0.6474, 0.9183, 0.8721], ["O", 0.2582, 0.3879, 0.7302], ["Zr", 0.6844, 0.4599, 0.8823], ["O", 0.291, 0.5432, 0.7793], ["Zr", 0.2534, 0.5986, 0.8728], ["O", 0.1094, 0.9909, 0.7333], ["O", 0.5435, 0.4013, 0.7936], ["O", 0.5636, 0.2714, 0.903], ["O", 0.3556, 0.1865, 0.8474], ["O", 0.2947, 0.462, 0.845], ["O", 0.5615, 0.0206, 0.9016], ["O", 0.4455, 0.7591, 0.8962], ["O", 0.3642, 0.6977, 0.9565], ["Mg", 0.8193, 0.1696, 0.7622], ["O", 0.5365, 0.5074, 0.9066], ["Zr", 0.1375, 0.4041, 0.8092], ["Zr", 0.8418, 0.9828, 0.9333], ["O", 0.6728, 0.1981, 0.786], ["O", 0.4902, 0.5023, 0.6744], ["O", 0.177, 0.6601, 0.9081]]}, "structure_after_r2scan": {"lattice_angstrom": [[9.567, 5.524, 0.0], [-9.567, 5.524, 0.0], [0.0, 0.0, 44.361]], "sites_fractional": [["Ga", 0.9969, 0.4958, 0.6317], ["Ga", 0.1654, 0.8329, 0.6305], ["Ga", 0.9982, 0.9971, 0.6306], ["Ga", 0.1633, 0.3296, 0.631], ["Ga", 0.3273, 0.6615, 0.6331], ["Ga", 0.3322, 0.1663, 0.6339], ["Ga", 0.4985, 0.499, 0.6321], ["Ga", 0.6631, 0.8275, 0.6331], ["Ga", 0.5011, 0.9962, 0.6333], ["Ga", 0.6646, 0.3308, 0.633], ["Ga", 0.8311, 0.6633, 0.6335], ["Ga", 0.8316, 0.1637, 0.6323], ["N", 0.1629, 0.6641, 0.6175], ["N", 0.3358, 0.0005, 0.6188], ["N", 0.1648, 0.1637, 0.6172], ["N", 0.3309, 0.4977, 0.6179], ["N", 0.4975, 0.8279, 0.6185], ["N", 0.4987, 0.3319, 0.6185], ["N", 0.6653, 0.6646, 0.618], ["N", 0.8288, 0.9961, 0.6185], ["N", 0.6662, 0.164, 0.6181], ["N", 0.8311, 0.4973, 0.6184], ["N", 0.9963, 0.8293, 0.6175], ["N", 0.9961, 0.3292, 0.6176], ["Ga", 0.1664, 0.6663, 0.5739], ["Ga", 0.3345, 0.001, 0.5745], ["Ga", 0.167, 0.1665, 0.5738], ["Ga", 0.3334, 0.5003, 0.5741], ["Ga", 0.4997, 0.8326, 0.5745], ["Ga", 0.4998, 0.333, 0.5745], ["Ga", 0.6667, 0.6666, 0.5742], ["Ga", 0.8322, 0.9994, 0.5741], ["Ga", 0.6666, 0.1664, 0.5743], ["Ga", 0.8329, 0.4998, 0.5744], ["Ga", 0.9989, 0.8322, 0.5738], ["Ga", 0.9993, 0.3327, 0.5738], ["N", 0.0, 0.5, 0.5595], ["N", 0.1667, 0.8333, 0.5595], ["N", 0.0, 0.0, 0.5595], ["N", 0.1667, 0.3333, 0.5595], ["N", 0.3333, 0.6667, 0.5595], ["N", 0.3333, 0.1667, 0.5595], ["N", 0.5, 0.5, 0.5595], ["N", 0.6667, 0.8333, 0.5595], ["N", 0.5, 0.0, 0.5595], ["N", 0.6667, 0.3333, 0.5595], ["N", 0.8333, 0.6667, 0.5595], ["N", 0.8333, 0.1667, 0.5595], ["Ga", 0.0, 0.5, 0.5154], ["Ga", 0.1667, 0.8333, 0.5154], ["Ga", 0.0, 0.0, 0.5154], ["Ga", 0.1667, 0.3333, 0.5154], ["Ga", 0.3333, 0.6667, 0.5154], ["Ga", 0.3333, 0.1667, 0.5154], ["Ga", 0.5, 0.5, 0.5154], ["Ga", 0.6667, 0.8333, 0.5154], ["Ga", 0.5, 0.0, 0.5154], ["Ga", 0.6667, 0.3333, 0.5154], ["Ga", 0.8333, 0.6667, 0.5154], ["Ga", 0.8333, 0.1667, 0.5154], ["N", 0.1667, 0.6667, 0.501], ["N", 0.3333, 1.0, 0.501], ["N", 0.1667, 0.1667, 0.501], ["N", 0.3333, 0.5, 0.501], ["N", 0.5, 0.8333, 0.501], ["N", 0.5, 0.3333, 0.501], ["N", 0.6667, 0.6667, 0.501], ["N", 0.8333, 1.0, 0.501], ["N", 0.6667, 0.1667, 0.501], ["N", 0.8333, 0.5, 0.501], ["N", 0.0, 0.8333, 0.501], ["N", 1.0, 0.3333, 0.501], ["Ga", 0.1667, 0.6667, 0.4568], ["Ga", 0.3333, 1.0, 0.4568], ["Ga", 0.1667, 0.1667, 0.4568], ["Ga", 0.3333, 0.5, 0.4568], ["Ga", 0.5, 0.8333, 0.4568], ["Ga", 0.5, 0.3333, 0.4568], ["Ga", 0.6667, 0.6667, 0.4568], ["Ga", 0.8333, 1.0, 0.4568], ["Ga", 0.6667, 0.1667, 0.4568], ["Ga", 0.8333, 0.5, 0.4568], ["Ga", 0.0, 0.8333, 0.4568], ["Ga", 1.0, 0.3333, 0.4568], ["N", 0.0, 0.5, 0.4424], ["N", 0.1667, 0.8333, 0.4424], ["N", 0.0, 0.0, 0.4424], ["N", 0.1667, 0.3333, 0.4424], ["N", 0.3333, 0.6667, 0.4424], ["N", 0.3333, 0.1667, 0.4424], ["N", 0.5, 0.5, 0.4424], ["N", 0.6667, 0.8333, 0.4424], ["N", 0.5, 0.0, 0.4424], ["N", 0.6667, 0.3333, 0.4424], ["N", 0.8333, 0.6667, 0.4424], ["N", 0.8333, 0.1667, 0.4424], ["Ga", 0.0, 0.5, 0.3983], ["Ga", 0.1667, 0.8333, 0.3983], ["Ga", 0.0, 0.0, 0.3983], ["Ga", 0.1667, 0.3333, 0.3983], ["Ga", 0.3333, 0.6667, 0.3983], ["Ga", 0.3333, 0.1667, 0.3983], ["Ga", 0.5, 0.5, 0.3983], ["Ga", 0.6667, 0.8333, 0.3983], ["Ga", 0.5, 0.0, 0.3983], ["Ga", 0.6667, 0.3333, 0.3983], ["Ga", 0.8333, 0.6667, 0.3983], ["Ga", 0.8333, 0.1667, 0.3983], ["N", 0.1667, 0.6667, 0.3839], ["N", 0.3333, 1.0, 0.3839], ["N", 0.1667, 0.1667, 0.3839], ["N", 0.3333, 0.5, 0.3839], ["N", 0.5, 0.8333, 0.3839], ["N", 0.5, 0.3333, 0.3839], ["N", 0.6667, 0.6667, 0.3839], ["N", 0.8333, 1.0, 0.3839], ["N", 0.6667, 0.1667, 0.3839], ["N", 0.8333, 0.5, 0.3839], ["N", 0.0, 0.8333, 0.3839], ["N", 1.0, 0.3333, 0.3839], ["H", 0.3333, 1.0, 0.3609], ["H", 0.1667, 0.1667, 0.3609], ["H", 0.3333, 0.5, 0.3609], ["H", 0.5, 0.8333, 0.3609], ["H", 0.6667, 0.6667, 0.3609], ["H", 0.6667, 0.1667, 0.3609], ["H", 0.8333, 0.5, 0.3609], ["H", 0.0, 0.8333, 0.3609], ["H", 1.0, 0.3333, 0.3609], ["Ga", 0.0042, 0.5022, 0.998], ["Ga", 0.1737, 0.8365, 0.9979], ["Ga", 0.0034, 0.005, 0.0018], ["Ga", 0.1705, 0.3366, 0.9991], ["Ga", 0.3416, 0.6744, 0.9987], ["Ga", 0.3356, 0.1709, 0.9998], ["Ga", 0.4984, 0.5029, 0.0012], ["Ga", 0.669, 0.8358, 0.0003], ["Ga", 0.5023, 0.0046, 0.9991], ["Ga", 0.6675, 0.3347, 0.0009], ["Ga", 0.8353, 0.6683, 0.0078], ["Ga", 0.8323, 0.1653, 0.9982], ["N", 0.1721, 0.6711, 0.0135], ["N", 0.3357, 0.0043, 0.0141], ["N", 0.1697, 0.1706, 0.015], ["N", 0.3339, 0.506, 0.0151], ["N", 0.5048, 0.8391, 0.0142], ["N", 0.5013, 0.3369, 0.0146], ["N", 0.6683, 0.6688, 0.0153], ["N", 0.8351, 0.0015, 0.0147], ["N", 0.669, 0.1678, 0.0146], ["N", 0.8376, 0.5021, 0.0146], ["N", 0.0052, 0.8356, 0.014], ["N", 0.9996, 0.3324, 0.013], ["Ga", 0.1679, 0.6674, 0.0575], ["Ga", 0.3341, 0.0008, 0.058], ["Ga", 0.1679, 0.1684, 0.0586], ["Ga", 0.3324, 0.5009, 0.0585], ["Ga", 0.4998, 0.834, 0.0581], ["Ga", 0.4996, 0.3333, 0.0584], ["Ga", 0.6651, 0.6669, 0.0596], ["Ga", 0.8332, 0.0009, 0.0584], ["Ga", 0.6669, 0.1657, 0.0582], ["Ga", 0.8343, 0.4983, 0.0591], ["Ga", 0.0032, 0.8355, 0.0591], ["Ga", 0.9998, 0.3326, 0.0574], ["N", 0.0, 0.5, 0.073], ["N", 0.1667, 0.8333, 0.073], ["N", 0.0, 0.0, 0.073], ["N", 0.1667, 0.3333, 0.073], ["N", 0.3333, 0.6667, 0.073], ["N", 0.3333, 0.1667, 0.073], ["N", 0.5, 0.5, 0.073], ["N", 0.6667, 0.8333, 0.073], ["N", 0.5, 0.0, 0.073], ["N", 0.6667, 0.3333, 0.073], ["N", 0.8333, 0.6667, 0.073], ["N", 0.8333, 0.1667, 0.073], ["Ga", 0.0, 0.5, 0.1171], ["Ga", 0.1667, 0.8333, 0.1171], ["Ga", 0.0, 0.0, 0.1171], ["Ga", 0.1667, 0.3333, 0.1171], ["Ga", 0.3333, 0.6667, 0.1171], ["Ga", 0.3333, 0.1667, 0.1171], ["Ga", 0.5, 0.5, 0.1171], ["Ga", 0.6667, 0.8333, 0.1171], ["Ga", 0.5, 0.0, 0.1171], ["Ga", 0.6667, 0.3333, 0.1171], ["Ga", 0.8333, 0.6667, 0.1171], ["Ga", 0.8333, 0.1667, 0.1171], ["N", 0.1667, 0.6667, 0.1315], ["N", 0.3333, 1.0, 0.1315], ["N", 0.1667, 0.1667, 0.1315], ["N", 0.3333, 0.5, 0.1315], ["N", 0.5, 0.8333, 0.1315], ["N", 0.5, 0.3333, 0.1315], ["N", 0.6667, 0.6667, 0.1315], ["N", 0.8333, 1.0, 0.1315], ["N", 0.6667, 0.1667, 0.1315], ["N", 0.8333, 0.5, 0.1315], ["N", 0.0, 0.8333, 0.1315], ["N", 1.0, 0.3333, 0.1315], ["Ga", 0.1667, 0.6667, 0.1756], ["Ga", 0.3333, 1.0, 0.1756], ["Ga", 0.1667, 0.1667, 0.1756], ["Ga", 0.3333, 0.5, 0.1756], ["Ga", 0.5, 0.8333, 0.1756], ["Ga", 0.5, 0.3333, 0.1756], ["Ga", 0.6667, 0.6667, 0.1756], ["Ga", 0.8333, 1.0, 0.1756], ["Ga", 0.6667, 0.1667, 0.1756], ["Ga", 0.8333, 0.5, 0.1756], ["Ga", 0.0, 0.8333, 0.1756], ["Ga", 1.0, 0.3333, 0.1756], ["N", 0.0, 0.5, 0.1901], ["N", 0.1667, 0.8333, 0.1901], ["N", 0.0, 0.0, 0.1901], ["N", 0.1667, 0.3333, 0.1901], ["N", 0.3333, 0.6667, 0.1901], ["N", 0.3333, 0.1667, 0.1901], ["N", 0.5, 0.5, 0.1901], ["N", 0.6667, 0.8333, 0.1901], ["N", 0.5, 0.0, 0.1901], ["N", 0.6667, 0.3333, 0.1901], ["N", 0.8333, 0.6667, 0.1901], ["N", 0.8333, 0.1667, 0.1901], ["Ga", 0.0, 0.5, 0.2342], ["Ga", 0.1667, 0.8333, 0.2342], ["Ga", 0.0, 0.0, 0.2342], ["Ga", 0.1667, 0.3333, 0.2342], ["Ga", 0.3333, 0.6667, 0.2342], ["Ga", 0.3333, 0.1667, 0.2342], ["Ga", 0.5, 0.5, 0.2342], ["Ga", 0.6667, 0.8333, 0.2342], ["Ga", 0.5, 0.0, 0.2342], ["Ga", 0.6667, 0.3333, 0.2342], ["Ga", 0.8333, 0.6667, 0.2342], ["Ga", 0.8333, 0.1667, 0.2342], ["N", 0.1667, 0.6667, 0.2486], ["N", 0.3333, 1.0, 0.2486], ["N", 0.1667, 0.1667, 0.2486], ["N", 0.3333, 0.5, 0.2486], ["N", 0.5, 0.8333, 0.2486], ["N", 0.5, 0.3333, 0.2486], ["N", 0.6667, 0.6667, 0.2486], ["N", 0.8333, 1.0, 0.2486], ["N", 0.6667, 0.1667, 0.2486], ["N", 0.8333, 0.5, 0.2486], ["N", 0.0, 0.8333, 0.2486], ["N", 1.0, 0.3333, 0.2486], ["H", 0.3333, 1.0, 0.2716], ["H", 0.1667, 0.1667, 0.2716], ["H", 0.3333, 0.5, 0.2716], ["H", 0.5, 0.8333, 0.2716], ["H", 0.6667, 0.6667, 0.2716], ["H", 0.6667, 0.1667, 0.2716], ["H", 0.8333, 0.5, 0.2716], ["H", 0.0, 0.8333, 0.2716], ["H", 1.0, 0.3333, 0.2716], ["Mg", 0.3266, 0.3396, 0.6912], ["Zr", 0.0373, 0.6307, 0.8198], ["Zr", 0.9359, 0.032, 0.8145], ["O", 0.4894, 0.8579, 0.778], ["Mg", 0.4119, 0.6939, 0.8066], ["O", 0.8348, 0.3002, 0.7293], ["Zr", 0.2334, 0.9783, 0.8245], ["Zr", 0.8667, 0.2805, 0.8658], ["Mg", 0.2965, 0.5994, 0.7384], ["O", 0.0084, 0.2138, 0.8417], ["O", 0.3216, 0.1816, 0.9581], ["O", 0.9889, 0.9869, 0.6722], ["O", 0.0893, 0.0216, 0.789], ["O", 0.0131, 0.4685, 0.7932], ["O", 0.7066, 0.8176, 0.9045], ["O", 0.2165, 0.1925, 0.9051], ["Zr", 0.6627, 0.1661, 0.699], ["O", 0.2749, 0.3142, 0.7951], ["O", 0.5396, 0.8285, 0.8361], ["O", 0.8043, 0.1275, 0.9566], ["O", 0.4097, 0.9838, 0.841], ["O", 0.5342, 0.9921, 0.6742], ["O", 0.3098, 0.1693, 0.6746], ["O", 0.7583, 0.0007, 0.7906], ["Zr", 0.8443, 0.9801, 0.7001], ["O", 0.6024, 0.4847, 0.7354], ["Zr", 0.4063, 0.3643, 0.8316], ["O", 0.8669, 0.6477, 0.8377], ["Zr", 0.9436, 0.8116, 0.8682], ["O", 0.8656, 0.5888, 0.781], ["O", 0.5615, 0.6427, 0.7898], ["O", 0.8298, 0.8092, 0.7876], ["O", 0.4923, 0.5189, 0.9607], ["Zr", 0.1426, 0.6794, 0.6969], ["Zr", 0.1526, 0.1749, 0.7551], ["O", 0.8431, 0.3493, 0.9074], ["Zr", 0.5318, 0.668, 0.9269], ["O", 0.2401, 0.6577, 0.8288], ["Zr", 0.5308, 0.2332, 0.7657], ["O", 0.8641, 0.629, 0.8982], ["O", 0.1943, 0.8632, 0.9565], ["Mg", 0.9412, 0.4974, 0.7519], ["O", 0.0784, 0.0085, 0.8461], ["Mg", 0.1585, 0.9983, 0.6903], ["O", 0.3131, 0.6734, 0.6739], ["O", 0.7127, 0.0958, 0.8461], ["O", 0.1588, 0.3313, 0.6724], ["Mg", 0.4847, 0.8128, 0.6957], ["O", 0.0048, 0.0032, 0.9604], ["O", 0.8409, 0.1598, 0.6761], ["Mg", 0.3894, 0.9286, 0.7525], ["Mg", 0.9726, 0.5562, 0.9193], ["Mg", 0.0544, 0.1268, 0.8778], ["O", 0.2952, 0.9747, 0.9044], ["Zr", 0.3517, 0.3549, 0.9302], ["O", 0.0252, 0.5163, 0.958], ["Zr", 0.6631, 0.8288, 0.7623], ["O", 0.5138, 0.1116, 0.7308], ["O", 0.6649, 0.8188, 0.6764], ["O", 0.8041, 0.6466, 0.6743], ["O", 0.5003, 0.0109, 0.9574], ["O", 0.0145, 0.2181, 0.7825], ["Mg", 0.45, 0.1039, 0.877], ["O", 0.0132, 0.6921, 0.7302], ["Zr", 0.9921, 0.8169, 0.7599], ["Zr", 0.6564, 0.6242, 0.7011], ["O", 0.3028, 0.495, 0.9089], ["O", 0.992, 0.9415, 0.9056], ["Zr", 0.1742, 0.0164, 0.9319], ["O", 0.1174, 0.8047, 0.852], ["Zr", 0.4334, 0.4633, 0.7601], ["O", 0.317, 0.7805, 0.7244], ["O", 0.0468, 0.4674, 0.8571], ["O", 0.8029, 0.8141, 0.7293], ["Zr", 0.6718, 0.1958, 0.9317], ["O", 0.676, 0.3291, 0.9606], ["O", 0.6793, 0.8233, 0.9591], ["O", 0.1014, 0.5082, 0.7276], ["O", 0.3958, 0.0533, 0.787], ["O", 0.5991, 0.5085, 0.8466], ["O", 0.5062, 0.6691, 0.7312], ["O", 0.8178, 0.8891, 0.8494], ["O", 0.6619, 0.3052, 0.6737], ["Zr", 0.5657, 0.0144, 0.8113], ["O", 0.0119, 0.4909, 0.6734], ["Zr", 0.3677, 0.8626, 0.926], ["O", 0.1291, 0.8048, 0.792], ["Zr", 0.0241, 0.3379, 0.7017], ["O", 0.1566, 0.8372, 0.6722], ["O", 0.8654, 0.104, 0.8958], ["Zr", 0.7197, 0.6013, 0.8056], ["O", 0.7509, 0.3614, 0.8523], ["O", 0.9902, 0.154, 0.7249], ["O", 0.1992, 0.3587, 0.9586], ["O", 0.3617, 0.2431, 0.7493], ["O", 0.6931, 0.9862, 0.7291], ["Mg", 0.192, 0.5223, 0.941], ["Zr", 0.65, 0.9171, 0.8719], ["O", 0.2623, 0.3857, 0.7301], ["Zr", 0.6878, 0.4564, 0.8825], ["O", 0.2936, 0.5394, 0.7795], ["Zr", 0.258, 0.5983, 0.8725], ["O", 0.1107, 0.9886, 0.733], ["O", 0.5464, 0.3989, 0.7935], ["O", 0.5637, 0.2682, 0.9028], ["O", 0.3585, 0.1834, 0.847], ["O", 0.2982, 0.4606, 0.8449], ["O", 0.5638, 0.0202, 0.9014], ["O", 0.4482, 0.7599, 0.8956], ["O", 0.366, 0.6975, 0.9562], ["Mg", 0.8226, 0.1678, 0.7622], ["O", 0.5417, 0.5064, 0.9064], ["Zr", 0.139, 0.3992, 0.8094], ["Zr", 0.8435, 0.9815, 0.933], ["O", 0.6753, 0.1942, 0.7857], ["O", 0.4928, 0.5013, 0.6741], ["O", 0.1787, 0.6567, 0.9078]]}, "definitions": "The barrier for holes is the channel's valence edge less the insulator's, and that for electrons is the insulator's conduction edge less the channel's. By our own rule, the glass's valence edge passes over one filled level for every 20 anions, which in oxides usually puts it 0.2 to 0.7 eV under the highest, and with nitrogen can put it further. Its conduction edge passes over up to as many empty levels that are spread over fewer than ten atoms.", "notes_on_the_results": {"known_limit": "Against 12 measured cases on GaN and SiC, ten of this method's conduction edges were within about 0.8 eV, as often high as low. MgO's was about 3 eV too low, and that of an oxide of Al and Ti 1.5 eV too high. So a change in the barrier for electrons between insulators was no better than predicting none. "}, "run_times": ["r²SCAN and HSE06 on the channel's crystal (4 atoms): 11 s on 16 vCPUs (Intel Xeon).", "melt, quench and vibrations of the glass with PET-MAD, 6 runs (108 atoms): 1,157 to 1,258 s each on 4 vCPUs (Intel Xeon).", "r²SCAN relaxation of the glass in the DFT code, 6 runs (108 atoms): 94 to 515 s each on 16 vCPUs (AMD EPYC, Intel Xeon).", "levels of the glass in the DFT code, once with HSE06 and twice with dielectric-dependent PBE0, 6 runs (108 atoms): 250 to 481 s each on 16 vCPUs (AMD EPYC).", "melt and quench of the insulator on the channel with PET-MAD, 10 runs (285 atoms): 736 to 1,942 s each on 16 vCPUs (AMD EPYC, Intel Xeon).", "r²SCAN relaxation of the stack in the DFT code, 10 runs (375 atoms): 275 to 1,106 s each on 16 vCPUs (AMD EPYC, Intel Xeon)."]}